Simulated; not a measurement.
{"material": "amorphous Zn₆₅In₁₄Ge₁₃Si₈ oxide", "family": "amorphous oxide semiconductors", "design": {"base": "Zn", "second": "Ge", "second_percent": 13, "third": "Si", "third_percent": 8, "fourth": "In", "fourth_percent": 14}, "nominal_atomic_percent": {"Ge": 5.7, "In": 6.14, "O": 56.14, "Si": 3.51, "Zn": 28.51}, "method": "One cell of this glass, which learned potentials quenched from the melt and DFT then relaxed. One cell's values scatter about the glass's. Springs kept the hot anions from pairing. So fast a quench leaves more disorder than a real glass has, and the composition may really crystallise or unmix. VASP then calculated the cells in r²SCAN+rVV10 at one k-point, without spin. A cell counts as relaxed if no force is over 0.15 eV/Å. A learned potential proposes how the ions follow a strain or a field, and directions in which it slides are pinned. That can leave one cell's modulus a fifth too high. The moduli are Voigt's averages, an upper bound. Neighbours are counted within 1.32 times the cation's usual distance to its three nearest anions, and their means are over the cations. The mean bond length averages each kind of bond's median. The formation energy is from the elements' crystals and molecules, whose runs had their own cutoff and k-meshes, with no correction. The electrons' responses are plain r²SCAN's. ε∞ is from our DFT code, by perturbation theory on a 3×3×3 mesh, with the cells as VASP had relaxed them. The ions' part of κ is VASP's, with Born charges from a finite field at one k-point. The spectrum is VASP's, of independent electrons on a 3×3×3 mesh, with the empty bands raised by HSE06's shift. Tauc's line is fitted where α is 30,000 to 200,000 per cm, and no gap is given where it ends well below the cells' lowest transitions. The index is at 633 nm, from our DFT code's ε∞, with that spectrum's dispersion.", "check_against_measurements": {"summary": "Against measurements on dense films and bulk glasses of oxides and oxynitrides, this method's mean error, and its root-mean-square error in a change, were: density 1% low and 5% (45 cases); Young's modulus 18% low and 21% (29 cases); index 1% high and 3% (34 cases); dielectric constant κ 3% low and 37% (76 cases); Tauc gap 13% low and 23% (31 cases, and 1 with no value). Over amorphous materials of all sorts, they were 1% high and 2% for 50 bond lengths, and 1% high and 13% for 53 coordination numbers. No formation energy or thermal conductivity was compared. Those cases had ε∞ from VASP's finite field at one k-point, so the index and κ with our DFT code's ε∞ haven't been compared with measurements.", "properties": {"density": {"bar": "met", "least_change_taken_as_resolved": "12%"}, "Young's modulus": {"bar": "missed, with an error in a change of 21% (23% among films), against a bar of 11% and 64% for predicting no change", "least_change_taken_as_resolved": "26%"}, "refractive index": {"bar": "missed, with an error in a change of 4.1% among films, against a bar of 3.5% and 19% for predicting no change", "least_change_taken_as_resolved": "7%"}, "dielectric constant κ": {"bar": "missed, with an error in a change of 37% (45% among films), against a bar of 15% and 90% for predicting no change", "least_change_taken_as_resolved": "57%"}, "mean bond length": {"bar": "missed, with an error in a change of 2.7% among films, against a bar of 2% and 22% for predicting no change", "least_change_taken_as_resolved": "4%"}, "mean coordination number": {"bar": "missed, with an error in a change of 13% (15% among films), against a bar of 10% and 69% for predicting no change", "least_change_taken_as_resolved": "17%"}}}, "atoms_in_the_cell": {"Ge": 5, "In": 6, "O": 55, "Si": 4, "Zn": 28}, "density_g_per_cm3": 5.445, "youngs_modulus_gpa": 97.604, "mean_coordination": 4.488, "mean_bond_length_angstrom": 1.966, "formation_energy_ev_per_atom": -1.821, "static_dielectric_constant": 12.843, "refractive_index": 1.998, "bulk_modulus_gpa": 92.099, "shear_modulus_gpa": 36.877, "electronic_dielectric_constant": 3.832, "hse06_gap_between_levels_at_gamma_ev": 2.72, "failures": [], "structure_from_the_learned_potential": {"cubic_cell_side_angstrom": 10.593, "positions_angstrom": {"Ge": [[3.132, 5.238, 5.784], [9.368, 8.882, 0.008], [1.971, 5.492, 9.293], [0.61, 8.19, 8.413], [4.428, 0.278, 6.912]], "In": [[3.942, 7.735, 8.405], [3.788, 3.337, 3.063], [2.709, 8.466, 5.354], [8.175, 6.011, 9.03], [7.591, 2.978, 3.163], [5.318, 0.075, 3.288]], "O": [[8.184, 1.632, 9.508], [10.511, 9.816, 9.227], [5.286, 0.459, 5.416], [5.635, 3.039, 3.921], [7.272, 5.263, 3.051], [2.665, 0.49, 10.246], [1.342, 5.5, 0.319], [6.464, 9.54, 1.877], [6.914, 5.026, 6.286], [4.331, 3.734, 1.044], [8.231, 10.01, 6.815], [3.523, 9.071, 1.324], [9.524, 9.072, 3.955], [0.252, 2.309, 10.423], [9.078, 10.365, 1.128], [7.086, 7.249, 7.644], [1.156, 0.143, 2.414], [9.456, 2.681, 2.14], [5.314, 3.06, 9.336], [1.116, 6.339, 8.026], [5.474, 1.186, 0.665], [2.023, 10.34, 4.946], [4.582, 6.77, 2.072], [10.416, 6.276, 2.882], [4.302, 8.83, 3.837], [7.363, 0.838, 3.668], [6.926, 3.287, 0.993], [0.616, 8.51, 6.664], [6.433, 7.331, 4.999], [7.137, 2.355, 6.559], [1.778, 3.872, 2.593], [1.282, 1.998, 4.453], [9.436, 4.586, 7.794], [2.123, 8.312, 9.295], [6.445, 6.161, 10.374], [3.823, 5.227, 4.148], [3.487, 1.223, 3.158], [3.735, 9.279, 6.997], [3.689, 5.863, 9.339], [9.135, 3.856, 4.577], [5.264, 8.718, 9.616], [3.47, 6.821, 6.444], [7.839, 9.433, 9.742], [5.656, 0.323, 8.163], [0.337, 8.384, 0.901], [0.162, 1.509, 7.651], [1.406, 5.175, 5.37], [2.213, 7.605, 3.284], [4.001, 3.982, 6.606], [3.14, 1.418, 7.272], [9.725, 7.5, 9.217], [8.468, 7.591, 0.969], [8.923, 6.706, 5.786], [9.048, 4.941, 0.037], [1.913, 3.797, 8.797]], "Si": [[5.5, 2.795, 0.352], [3.678, 8.062, 2.539], [7.258, 6.601, 6.139], [1.985, 0.739, 3.649]], "Zn": [[6.802, 9.193, 8.14], [10.398, 1.097, 1.468], [7.293, 0.339, 0.357], [1.428, 1.231, 6.255], [3.643, 3.043, 8.301], [8.458, 3.731, 6.362], [0.248, 8.343, 2.85], [1.257, 0.893, 9.165], [1.606, 5.687, 3.345], [6.675, 2.003, 8.385], [8.166, 9.713, 2.842], [5.635, 6.199, 3.689], [0.096, 3.249, 3.618], [7.536, 5.474, 1.214], [9.147, 0.375, 8.282], [8.913, 5.808, 3.937], [4.669, 5.663, 0.417], [5.711, 3.524, 5.775], [4.401, 10.315, 10.364], [7.286, 0.633, 5.618], [10.544, 5.748, 6.556], [1.862, 9.478, 0.435], [9.447, 8.822, 5.811], [10.582, 3.235, 8.576], [8.842, 2.99, 0.196], [6.537, 8.122, 0.459], [10.222, 6.352, 0.916], [1.263, 3.589, 0.781]]}}, "structure_relaxed_by_dft": {"cubic_cell_side_angstrom": 10.572, "positions_angstrom": {"Ge": [[3.117, 5.203, 5.775], [9.346, 8.865, 0.006], [1.975, 5.49, 9.278], [0.617, 8.174, 8.395], [4.411, 0.277, 6.9]], "In": [[3.96, 7.703, 8.385], [3.766, 3.325, 3.055], [2.697, 8.433, 5.353], [8.161, 6.001, 9.006], [7.576, 2.98, 3.156], [5.306, 0.075, 3.279]], "O": [[8.172, 1.639, 9.498], [10.511, 9.798, 9.197], [5.275, 0.472, 5.406], [5.616, 3.031, 3.893], [7.253, 5.252, 3.056], [2.666, 0.507, 10.22], [1.369, 5.495, 0.337], [6.448, 9.52, 1.874], [6.883, 5.023, 6.276], [4.305, 3.728, 1.039], [8.209, 9.986, 6.801], [3.524, 9.069, 1.323], [9.52, 9.072, 3.958], [0.26, 2.293, 10.399], [9.064, 10.346, 1.127], [7.058, 7.246, 7.637], [1.152, 0.117, 2.401], [9.434, 2.679, 2.137], [5.301, 3.05, 9.316], [1.094, 6.319, 8.014], [5.461, 1.186, 0.68], [2.026, 10.31, 4.936], [4.58, 6.76, 2.062], [10.397, 6.268, 2.88], [4.3, 8.811, 3.841], [7.351, 0.841, 3.65], [6.911, 3.293, 0.99], [0.633, 8.488, 6.639], [6.424, 7.339, 4.981], [7.122, 2.346, 6.541], [1.774, 3.863, 2.584], [1.285, 1.991, 4.432], [9.399, 4.579, 7.791], [2.136, 8.27, 9.286], [6.438, 6.139, 10.342], [3.81, 5.215, 4.134], [3.481, 1.21, 3.135], [3.736, 9.247, 6.987], [3.702, 5.831, 9.307], [9.114, 3.854, 4.569], [5.256, 8.699, 9.602], [3.458, 6.786, 6.438], [7.83, 9.435, 9.715], [5.634, 0.325, 8.165], [0.337, 8.361, 0.895], [0.14, 1.515, 7.619], [1.39, 5.14, 5.355], [2.21, 7.592, 3.268], [3.986, 3.941, 6.592], [3.106, 1.402, 7.271], [9.693, 7.495, 9.195], [8.438, 7.579, 0.985], [8.9, 6.702, 5.786], [9.045, 4.942, 0.04], [1.903, 3.789, 8.787]], "Si": [[5.485, 2.795, 0.356], [3.676, 8.053, 2.535], [7.232, 6.6, 6.132], [1.983, 0.725, 3.634]], "Zn": [[6.778, 9.18, 8.127], [10.384, 1.099, 1.465], [7.276, 0.345, 0.366], [1.409, 1.217, 6.233], [3.627, 3.021, 8.299], [8.437, 3.72, 6.352], [0.257, 8.339, 2.847], [1.247, 0.891, 9.137], [1.616, 5.679, 3.32], [6.667, 2.001, 8.368], [8.153, 9.688, 2.841], [5.618, 6.187, 3.69], [0.1, 3.255, 3.614], [7.541, 5.502, 1.226], [9.123, 0.377, 8.269], [8.893, 5.814, 3.937], [4.664, 5.646, 0.42], [5.699, 3.505, 5.751], [4.396, 10.303, 10.328], [7.281, 0.624, 5.595], [10.515, 5.726, 6.533], [1.861, 9.468, 0.435], [9.43, 8.806, 5.809], [10.556, 3.236, 8.558], [8.83, 2.997, 0.198], [6.501, 8.099, 0.473], [10.22, 6.339, 0.916], [1.281, 3.572, 0.768]]}}, "run_times": ["r²SCAN response to a field in our DFT code, 4 runs (98 atoms): 25 to 29 s each on one H100."]}